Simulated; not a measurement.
{"formula": "BiTa7O19", "space_group": "P6_322", "property": "orbital make-up of the electronic states", "method": {"name": "r²SCAN, with Löwdin's projections of the states", "program": "our DFT code", "known_error": "In our tests on 61 crystals, our DFT code and VASP agreed within 0.05 eV on a centre and 1 point on a share nine times in ten, but another choice of orbitals often changes a share by 10 to 60% of itself, and typically moves a centre by 0.1 eV, or by 0.3 for an early metal's d and 0.7 for a metal's p."}, "notes": ["Our DFT code projects the states on free atoms' orbitals, made orthogonal by Löwdin's method, and our own script averages over energy, so counts and shares are approximate.", "A shell's centre is the mean energy of the middle 80% of its filled states, over all its element's atoms, and its marks are the means around their 10% and 90% points. Its count includes its share of the bonds, so a formally empty shell has one too.", "What a shell has below the lowest energy that is counted, as in the 2s bands of N, O and F, is left out, so its count can be short.", "Energies are from the valence-band top, and states are counted down to −12 eV, or −17 for Bi 6s. A shell may have gaps between its marks, so its centre is a mean and needn't be a level. Weight in a distant band can pull a mark far out, and the centre too.", "The shares of the highest filled and the lowest empty state are means over any states that are degenerate with them. Those within 0.3 eV can differ, since a flatter band nearby can outweigh that state.", "The rest of the states lies in shells that aren't named, such as most elements' outer s, or in no orbital, as between the atoms. Most metals' empty p shells aren't projected on, so their neighbours' counts and shares take in part of that weight.", "These states are calculated without spin–orbit coupling, which would split Bi 6p and Ta 5d.", "The remaining notes are on the crystal's structure and ground state.", "With spin–orbit coupling a gap in r²SCAN is usually too narrow, so it needn't be nearer the real one than the gap without."], "caution": "The crystal's structure or ground state is in some doubt; see the notes after the results.", "structure": {"cell": {"a": 6.237, "c": 20.11}, "sites": [["Bi", "2c", "1/3", "2/3", 0.25], ["Ta", "2d", "1/3", "2/3", 0.75], ["Ta", "12i", 0.0026, 0.3597, 0.9059], ["O", "4f", "1/3", "2/3", 0.1125], ["O", "4f", "1/3", "2/3", 0.5907], ["O", "6g", 0.3968, 0, 0], ["O", "12i", 0.0024, 0.2459, 0.4036], ["O", "12i", 0.0478, 0.4302, 0.8065]], "relaxed_in": "r²SCAN", "starting_structure": "a calculated one from the Materials Project"}, "values": {"filled_shells": {"Bi 6s": {"electrons_per_atom": 1.9, "centre_eV": -7.97, "lower_mark_eV": -9.3, "upper_mark_eV": -0.7}, "Bi 6p": {"electrons_per_atom": 1.1, "centre_eV": -3.58, "lower_mark_eV": -5.4, "upper_mark_eV": -1.5}, "Ta 5d": {"electrons_per_atom": 2.3, "centre_eV": -3.9, "lower_mark_eV": -5.7, "upper_mark_eV": -1.7}, "O 2p": {"electrons_per_atom": 4.9, "centre_eV": -2.56, "lower_mark_eV": -5.3, "upper_mark_eV": -0.6}}, "shares_within_0.3_eV_of_the_valence_band_top_percent": {"O 2p": 90, "Bi 6s": 5, "Ta 5d": 3, "the rest": 2}, "shares_within_0.3_eV_of_the_conduction_band_bottom_percent": {"Ta 5d": 87, "O 2p": 7, "Bi 6p": 4, "the rest": 2}, "shares_of_the_highest_filled_state_percent": {"O 2p": 84, "Bi 6s": 13, "Ta 5d": 2, "the rest": 2}, "shares_of_the_lowest_empty_state_percent": {"Ta 5d": 89, "O 2p": 6, "Bi 6p": 3, "the rest": 2}}, "ground_state": {"method": "r²SCAN", "program": "our DFT code", "energy_above_hull_meV_per_atom": 9, "magnetic_order": "none"}, "notes_on_the_results": {"notes": ["The remaining notes are on the crystal's structure and ground state.", "The crystal lies 9 meV per atom above another structure of this formula, a measured one (COD 1561859) in space group P-6c2.", "The ground state's band edges weren't searched for again with spin–orbit coupling, so its gap with that may be too wide.", "Without spin–orbit coupling, a wide gap in r²SCAN of an oxide of Bi is typically within about 10% of the measured edge of absorption."]}, "run_times": {"this_property": ["Our DFT code, r²SCAN single point with density of states (54 atoms, 75 k-points, 300-point k-mesh for the density of states): 2.3 min on 16 vCPUs (AMD EPYC)."]}}